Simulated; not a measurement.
{"formula": "Mg8Pt2Ge", "space_group": "C2/m", "property": "electric field gradients and quadrupole couplings", "method": {"name": "r²SCAN", "program": "dft", "known_error": "These runs use's own PAW data, which differ from the ground state's."}, "notes": ["The gradients are for atoms at rest. Vzz is the tensor's principal value of largest size. A coupling is the size of eQVzz/h, for the isotope's tabulated quadrupole moment Q (Stone, IAEA, INDC(NDS)-0833, 2021). A site's number counts its element's sites in the structure's order.", "Spin–orbit coupling is left out, which can move the gradients at and beside Pt. In our tests it moved some heavy elements' by next to nothing, and Bi's in Bi₂Se₃ by over half.", "We haven't compared a gradient at Pt with measurement, so the known error doesn't cover it."], "caution": "Some of these results are doubtful; see the notes after them.", "values": {"sites": {"Mg1": {"Vzz_1e21_V_per_m2": 2.66, "asymmetry": 0.26, "isotope": "25Mg", "quadrupole_coupling_size_MHz": 12.8, "highest_NQR_line_MHz": 3.78}, "Mg2": {"Vzz_1e21_V_per_m2": -0.82, "asymmetry": 0.91, "isotope": "25Mg", "quadrupole_coupling_size_MHz": 3.94, "highest_NQR_line_MHz": 1.06}, "Mg3": {"Vzz_1e21_V_per_m2": 1.59, "asymmetry": 0.82, "isotope": "25Mg", "quadrupole_coupling_size_MHz": 7.63, "highest_NQR_line_MHz": 2.08}, "Mg4": {"Vzz_1e21_V_per_m2": -1.2, "asymmetry": 0.42, "isotope": "25Mg", "quadrupole_coupling_size_MHz": 5.8, "highest_NQR_line_MHz": 1.68}, "Pt": {"Vzz_1e21_V_per_m2": -2.4, "asymmetry": 0.93, "Vzz_axis": "towards a neighbouring Mg"}, "Ge": {"Vzz_1e21_V_per_m2": 3.05, "asymmetry": 0.93, "isotope": "73Ge", "quadrupole_coupling_size_MHz": 14.5, "highest_NQR_line_MHz": 2.23}}}, "structure": {"cell": {"a": 15.86, "b": 4.429, "c": 6.488, "beta": 112.28}, "sites": [["Mg", "4i", 0.1039, 0, 0.449], ["Mg", "4i", 0.1723, 0, 0.9455], ["Mg", "4i", 0.2977, 0, 0.7025], ["Mg", "4i", 0.4753, 0, 0.2365], ["Pt", "4i", 0.3241, 0, 0.3209], ["Ge", "2a", 0, 0, 0]], "relaxed_in": "r²SCAN", "starting_structure": "a calculated one from the Alexandria database"}, "ground_state": {"method": "r²SCAN", "program": "dft", "energy_above_hull_meV_per_atom": 53, "magnetic_order": "none"}, "notes_on_the_results": {"notes": ["At Pt, a coarser mesh of k-points changes the gradient by 17%.", "By Löwdin's projections in the DFT code, Pt's d orbitals hold 9.51 electrons, and dxy + dx²−y² − (dxz + dyz)/2 − dz² is +0.01, with z along the axis of Vzz. These counts move charge from anions to cations, so they compare only between sites with like neighbours, and to about 0.03 electron. A positive imbalance makes Vzz more positive, but uneven p orbitals, which aren't counted, often outweigh it.", "The gradient at Pt is what is left of large parts that cancel.", "At Mg1, Mg2, Mg3, Mg4 and Ge, a coarser mesh of k-points may change the gradient by up to a quarter, or by 0.04 × 10²¹ V/m² where it is small.", "Where the asymmetry is near 1, Vzz's sign and axis say little."]}, "run_times": {"this_property": ["r²SCAN single point with electric field gradients (11 atoms, 960 k-points): 2.3 min on 4 vCPUs (Intel Xeon).", "r²SCAN single point with electric field gradients on a coarser k-mesh as a check (11 atoms, 450 k-points): 68 s on 4 vCPUs (Intel Xeon).", "r²SCAN single point (11 atoms, 450 k-points): 17 s on 16 vCPUs (AMD EPYC).", "Together these used 18 vCPU-minutes."]}}